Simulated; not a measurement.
{"formula": "Ba3Np2N6", "space_group": "I4/mmm", "property": "magnetic ground state among collinear orders", "method": {"name": "r²SCAN", "program": "dft", "known_error": "On compounds of Ce, Yb and the actinides in our tests, it told rightly whether a magnet has a net moment or is an antiferromagnet in 29 of 41, and gave moments to 30 of 43 that have no magnetic order."}, "notes": ["The moments are spins alone, and a site's is that within a sphere whose radius is about 0.4 of its atom's shortest bond.", "A label such as N1 counts that element's sites, in the structure's order.", "The values with spin–orbit coupling rest on a further run, with no atom moved and the spins started along c. All the others leave it out. A small change in an actinide's spin doesn't show that the coupling matters little.", "The polarisation is averaged over about 0.1 eV.", "A partly filled 5f shell has several states in r²SCAN, and a calculation can end in one that is up to 0.1 eV per atom above the lowest, with another gap and another ranking of the magnetic orders. In our tests, r²SCAN's volumes for metals with moments on uranium, plutonium or americium ran from 6% too small to 15% too large.", "The moments on neptunium are the spins alone, without the orbital moment, which opposes the spin and is usually as large or larger. The real moments on neptunium, and their order, may be quite different, and in many such metals they vanish.", "r²SCAN can give a metal moments that are too large, or that the real one lacks, and can choose the wrong order."], "caution": "Some of these results are doubtful; see the notes after them.", "values": {"magnetic_order": "ferrimagnetic", "kind_of_order_is_decided_in_this_method": true, "net_moment_μB_per_formula_unit": 0.42, "magnetisation_T": 0.024, "site_moments_μB": {"Np": [1.37, -1.12], "N1": [0.03, -0.1]}, "spin_polarisation_at_fermi_level_percent": 6, "with_spin_orbit": {"sizes_of_spin_moments_μB": {"Np": {"from": 1.07, "to": 1.26}}, "net_spin_moment_μB_per_formula_unit": 0.31}, "without_it_on_the_same_k_points": {"sizes_of_spin_moments_μB": {"Np": {"from": 1.12, "to": 1.37}}, "net_spin_moment_μB_per_formula_unit": 0.48}, "list_of_orders": [{"order": "the ground state's order (spins opposed in all of the Np–Np pairs at 4.30 Å, none at 4.34 Å, half at 7.43 Å and none at 7.47 Å)", "energy_meV_per_magnetic_atom": -13.8}, {"order": "spins opposed in half of the Np–Np pairs at 4.30 Å, none at 4.34 Å, half at 7.43 Å and all at 7.47 Å", "energy_meV_per_magnetic_atom": -9.0}, {"order": "spins opposed in none of the Np–Np pairs at 4.30 Å, none at 4.34 Å, all at 7.43 Å and none at 7.47 Å", "energy_meV_per_magnetic_atom": -0.4}, {"order": "parallel spins", "energy_meV_per_magnetic_atom": 0}]}, "structure": {"cell": {"a": 4.309, "c": 22.146}, "sites": [["Ba", "2a", 0, 0, 0], ["Ba", "4e", 0, 0, 0.1862], ["Np", "4e", 0, 0, 0.403], ["N", "4e", 0, 0, 0.3136], ["N", "8g", 0, 0.5, 0.0896]], "relaxed_in": "r²SCAN", "starting_structure": "a calculated one from the Alexandria database"}, "ground_state": {"method": "r²SCAN", "program": "dft", "energy_above_hull_meV_per_atom": 65}, "notes_on_the_results": {"notes": ["By their coarse meshes of k-points, the list's energies can be several meV off.", "Spins are opposed in 4/5 of the Np–Np pairs at 4.31 Å and in half at 6.09 Å. The pairs that N bridges at over 140° are Np–N–Np at 4.31 Å (171°), all opposed.", "This is the lowest state found from 13 collinear starts. The list's distances and energies, per Np, are from rougher runs with fewer k-points, on the structure to which parallel spins first relaxed. With the two compared states relaxed and with the full k-points, this state lies 5.6 meV per Np below parallel spins. The list leaves out further states, from +5.5 up.", "Parallel spins gain 17.3 meV per Np on leaving the crystal's symmetry, under which the electrons share a degenerate level's orbitals equally. That comes from filling some of those orbitals rather than others, together with the distortion, and mostly from the filling if the atoms hardly move. The comparison of the orders allows for it.", "Spin–orbit coupling, which the search of orders leaves out, splits an f shell's levels by itself, so the real crystal may gain nothing by distorting.", "In its magnetic order, a distortion shifts atoms by up to 0.02 Å, which is averaged out in the structure that is given. Before that averaging, half of Np has 5 N (1 at 1.97 and 4 at 2.18 Å) and half has 5 N (1 at 1.99 and 4 at 2.14 Å).", "It isn't a half-metal: the majority spin has a gap of 0.38 eV, but the Fermi level lies 0.25 eV below it. DFT can miss strong correlation in the 5f bands of neptunium, so the real states at the Fermi level may be quite different."]}}